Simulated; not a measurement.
{"material": "amorphous Ca₀.₈Al₀.₂O₁.₁ on GaN", "family": "amorphous insulators on GaN and silicon carbide", "design": {"channel": "GaN", "host": "Ca", "guest": "Al", "share": 0.2, "nitrogen": 0}, "what": "one cell of amorphous Ca₀.₈Al₀.₂O₁.₁", "formula": "Al10Ca40O55", "method": "Quenched from the melt with the learned potential PET-MAD, which also gave the vibrations, and relaxed with its cell in r²SCAN (our DFT code). The gap with vibrations is from one snapshot, so its difference from the gap at rest is noisy. A gap is at Γ. It passes over one filled level for every 20 anions, and up to as many empty ones that are spread over fewer than ten atoms. Our DFT code is version 0.2.0, and VASP is version 6.6.1, in our patched build r10. PET-MAD gives forces in two ways, as the gradient of its energy and by a quicker direct prediction, which needn't agree with it. This cell was quenched with the gradient, and the glasses in the method's own check against measurements with the direct forces. The optical permittivity is from r²SCAN in VASP.", "check_against_measurements": {"summary": "Barriers for holes were compared with 18 photoemission values from three groups, mostly of simple oxides on GaN. A change of insulator within one group's values was 0.63 eV off, against 1.03 eV for predicting no change, but among the metal oxides alone it was hardly better than predicting no change. Barriers for electrons failed the same check (1.6 eV off, no better than no change), and oxynitrides, the interface's own dipole and the other properties are unchecked.", "properties": {"barrier for holes": {"bar": "missed, with an error in a change of 0.63 eV, where 0.5 was allowed and predicting no change gives 1.03", "least_change_taken_as_resolved": "0.65 eV"}}, "failed": {"barrier for electrons": "an error in a change of 1.63 eV, against a bar of 0.50 and 1.60 for predicting no change"}}, "known_limit": "Against 12 measured cases on GaN and SiC, ten of this method's conduction edges were within about 0.8 eV, as often high as low. MgO's was about 3 eV too low, and that of an oxide of Al and Ti 1.5 eV too high. So a change in the barrier for electrons between insulators was no better than predicting none.", "caveats": ["By our own rule, a cell is partly crystallised if its cations' strongest Bragg peak is over half a perfect crystal's. Glassy ones have 0.15 to 0.4 of it, and some lie between.", "The hybrid's gaps of these glasses can miss those of real films by about 2 eV either way. Silica's is 9.9 eV against a measured 8.9 (Afanas'ev and Stesmans, 2000), and MgO's barriers on GaN are 2.3 eV for holes and 0.1 for electrons, against a measured 1.2 and 2.8 (Supardan and colleagues, 2019)."], "quench_ps": 13.8, "partly_crystallised": false, "density_g_cm3": 2.855, "optical_permittivity_zz": 3.072, "gap_ev": {"r2scan": 3.368, "hse06": 4.306, "dielectric_dependent_pbe0": 5.687, "dielectric_dependent_pbe0_with_vibrations": 5.457}, "cations": {"Al": {"anions_around": 4.0, "median_bond_angstrom": 1.767}, "Ca": {"anions_around": 5.15, "median_bond_angstrom": 2.337}}, "largest_force_left_ev_angstrom": 0.051, "structure_from_learned_potential": {"lattice_angstrom": [[11.719, 0.0, 0.0], [0.0, 11.719, 0.0], [0.0, 0.0, 11.719]], "sites_fractional": [["Al", 0.2125, 0.9841, 0.9318], ["O", 0.9783, 0.7002, 0.7027], ["O", 0.6445, 0.0204, 0.7205], ["Al", 0.5746, 0.8891, 0.4518], ["Ca", 0.9702, 0.0434, 0.4034], ["O", 0.1904, 0.919, 0.5328], ["O", 0.2161, 0.8889, 0.8084], ["Ca", 0.4799, 0.378, 0.9447], ["O", 0.21, 0.7507, 0.3724], ["O", 0.8563, 0.6041, 0.8863], ["O", 0.4683, 0.7426, 0.7953], ["O", 0.3565, 0.401, 0.6333], ["O", 0.8564, 0.8475, 0.8387], ["O", 0.2901, 0.1663, 0.6197], ["Ca", 0.5168, 0.5732, 0.7002], ["Al", 0.8465, 0.708, 0.778], ["Ca", 0.68, 0.351, 0.7072], ["Ca", 0.5319, 0.2036, 0.1495], ["Al", 0.268, 0.5252, 0.6389], ["Ca", 0.8531, 0.2335, 0.1426], ["O", 0.0488, 0.2041, 0.4922], ["Al", 0.018, 0.2915, 0.3711], ["Ca", 0.3228, 0.8014, 0.6592], ["Ca", 0.4311, 0.9176, 0.1713], ["Ca", 0.7088, 0.0749, 0.975], ["Ca", 0.9303, 0.8936, 0.1661], ["O", 0.7063, 0.5454, 0.3322], ["Ca", 0.673, 0.4488, 0.169], ["O", 0.6004, 0.4713, 0.8352], ["O", 0.7465, 0.1994, 0.5711], ["O", 0.0987, 0.9377, 0.0245], ["O", 0.3187, 0.4973, 0.9811], ["Ca", 0.3893, 0.0878, 0.4668], ["Ca", 0.1605, 0.0871, 0.1897], ["O", 0.8738, 0.3953, 0.7181], ["Ca", 0.4634, 0.095, 0.8694], ["O", 0.081, 0.4441, 0.9291], ["O", 0.3606, 0.6244, 0.5755], ["O", 0.9698, 0.0835, 0.7341], ["Ca", 0.0212, 0.5152, 0.7161], ["Al", 0.1941, 0.5479, 0.919], ["O", 0.215, 0.2526, 0.1119], ["Al", 0.6268, 0.1138, 0.6004], ["Ca", 0.7011, 0.0437, 0.2616], ["Ca", 0.2139, 0.2866, 0.9281], ["Ca", 0.6615, 0.6303, 0.9163], ["O", 0.0818, 0.9338, 0.2948], ["Ca", 0.2168, 0.3038, 0.505], ["O", 0.4631, 0.8541, 0.5452], ["O", 0.1632, 0.1125, 0.8778], ["Ca", 0.7381, 0.6091, 0.5216], ["Ca", 0.1503, 0.0497, 0.6813], ["Ca", 0.4209, 0.5725, 0.1359], ["Ca", 0.4615, 0.4314, 0.4595], ["O", 0.8654, 0.7159, 0.1617], ["O", 0.5719, 0.2065, 0.9649], ["O", 0.907, 0.3861, 0.3961], ["O", 0.8779, 0.4321, 0.1125], ["O", 0.6197, 0.4623, 0.5622], ["O", 0.3739, 0.2594, 0.8321], ["O", 0.1433, 0.6794, 0.9744], ["O", 0.8491, 0.2174, 0.9474], ["O", 0.1453, 0.4911, 0.5614], ["O", 0.3058, 0.991, 0.3149], ["O", 0.5812, 0.0209, 0.1229], ["O", 0.837, 0.0426, 0.1078], ["O", 0.695, 0.8161, 0.5085], ["Ca", 0.9745, 0.0819, 0.925], ["Ca", 0.3976, 0.7123, 0.3954], ["O", 0.8216, 0.9185, 0.327], ["Ca", 0.8744, 0.3982, 0.9111], ["Ca", 0.167, 0.7458, 0.1666], ["Ca", 0.9004, 0.5623, 0.2958], ["O", 0.1442, 0.3649, 0.3332], ["Ca", 0.6856, 0.7206, 0.2267], ["Ca", 0.0525, 0.8026, 0.8622], ["O", 0.9997, 0.1905, 0.2604], ["O", 0.4884, 0.3862, 0.1417], ["O", 0.0825, 0.5736, 0.2061], ["O", 0.2166, 0.5735, 0.7704], ["O", 0.3624, 0.5325, 0.3254], ["O", 0.5221, 0.2114, 0.6463], ["O", 0.5884, 0.0398, 0.4694], ["Al", 0.8323, 0.8338, 0.4471], ["Ca", 0.729, 0.3395, 0.4197], ["O", 0.3508, 0.9738, 0.9858], ["O", 0.5443, 0.8328, 0.3178], ["Ca", 0.8366, 0.9679, 0.6928], ["O", 0.9238, 0.9114, 0.5363], ["Ca", 0.0493, 0.7677, 0.5376], ["O", 0.693, 0.2473, 0.2506], ["Ca", 0.3426, 0.7706, 0.9377], ["Ca", 0.9225, 0.237, 0.6338], ["Ca", 0.9591, 0.6042, 0.0469], ["Al", 0.2022, 0.9021, 0.382], ["O", 0.8951, 0.697, 0.441], ["O", 0.3499, 0.7507, 0.1284], ["O", 0.3826, 0.2658, 0.3984], ["O", 0.6035, 0.6148, 0.0922], ["Al", 0.3863, 0.2609, 0.6853], ["Ca", 0.0768, 0.3907, 0.1436], ["O", 0.7126, 0.6829, 0.713], ["Ca", 0.5981, 0.8354, 0.6933], ["Ca", 0.3222, 0.35, 0.2407], ["Ca", 0.1748, 0.5533, 0.3729]]}, "structure_after_r2scan": {"lattice_angstrom": [[11.982, 0.01, 0.397], [0.01, 11.656, -0.063], [0.397, -0.063, 11.48]], "sites_fractional": [["Al", 0.2188, 0.9926, 0.9253], ["O", 0.999, 0.7068, 0.7143], ["O", 0.6362, 0.0175, 0.7178], ["Al", 0.5679, 0.8824, 0.4472], ["Ca", 0.9622, 0.0411, 0.4128], ["O", 0.1729, 0.9196, 0.5351], ["O", 0.2294, 0.8895, 0.8058], ["Ca", 0.4753, 0.3678, 0.9512], ["O", 0.2044, 0.7496, 0.3759], ["O", 0.8604, 0.6072, 0.8882], ["O", 0.4904, 0.7192, 0.8148], ["O", 0.36, 0.3987, 0.6099], ["O", 0.8877, 0.8645, 0.8622], ["O", 0.2957, 0.1672, 0.6057], ["Ca", 0.4791, 0.5502, 0.7136], ["Al", 0.866, 0.7264, 0.795], ["Ca", 0.674, 0.35, 0.7092], ["Ca", 0.5289, 0.2107, 0.1764], ["Al", 0.2687, 0.5216, 0.6299], ["Ca", 0.8592, 0.2328, 0.1511], ["O", 0.0583, 0.2014, 0.4949], ["Al", 0.0238, 0.288, 0.3747], ["Ca", 0.2985, 0.81, 0.6373], ["Ca", 0.4334, 0.9187, 0.167], ["Ca", 0.7047, 0.0824, 0.9906], ["Ca", 0.9306, 0.8947, 0.1687], ["O", 0.7035, 0.536, 0.3381], ["Ca", 0.678, 0.4505, 0.1643], ["O", 0.5905, 0.4698, 0.8372], ["O", 0.7497, 0.1933, 0.5657], ["O", 0.1082, 0.9429, 0.0276], ["O", 0.3036, 0.4781, 0.0061], ["Ca", 0.3989, 0.0853, 0.4522], ["Ca", 0.1603, 0.0827, 0.1859], ["O", 0.8649, 0.4018, 0.7193], ["Ca", 0.4719, 0.0993, 0.8536], ["O", 0.0805, 0.4455, 0.925], ["O", 0.3543, 0.6302, 0.5695], ["O", 0.9616, 0.0907, 0.7298], ["Ca", 0.0181, 0.5167, 0.7265], ["Al", 0.2002, 0.5412, 0.9259], ["O", 0.2116, 0.2473, 0.1025], ["Al", 0.6297, 0.108, 0.5924], ["Ca", 0.7031, 0.0475, 0.2731], ["Ca", 0.213, 0.2848, 0.9175], ["Ca", 0.6549, 0.6346, 0.9017], ["O", 0.0784, 0.9305, 0.2995], ["Ca", 0.2266, 0.3016, 0.4905], ["O", 0.4528, 0.8667, 0.5473], ["O", 0.1575, 0.1125, 0.8664], ["Ca", 0.7325, 0.6074, 0.5394], ["Ca", 0.1416, 0.0658, 0.6693], ["Ca", 0.4308, 0.5793, 0.1289], ["Ca", 0.4752, 0.4309, 0.4303], ["O", 0.87, 0.7151, 0.1712], ["O", 0.5648, 0.2024, 0.9677], ["O", 0.9121, 0.3811, 0.4051], ["O", 0.8824, 0.4318, 0.1174], ["O", 0.6111, 0.4619, 0.5692], ["O", 0.3776, 0.2648, 0.8205], ["O", 0.1503, 0.677, 0.9757], ["O", 0.8469, 0.2174, 0.9537], ["O", 0.1459, 0.487, 0.5668], ["O", 0.3021, 0.9869, 0.313], ["O", 0.5816, 0.0291, 0.1431], ["O", 0.8373, 0.0427, 0.1129], ["O", 0.678, 0.7997, 0.4997], ["Ca", 0.9684, 0.0727, 0.9244], ["Ca", 0.3889, 0.7118, 0.3871], ["O", 0.8191, 0.9185, 0.3341], ["Ca", 0.8732, 0.3963, 0.9151], ["Ca", 0.1673, 0.7434, 0.1684], ["Ca", 0.8978, 0.5592, 0.2998], ["O", 0.1469, 0.3625, 0.3281], ["Ca", 0.6889, 0.7176, 0.2325], ["Ca", 0.0704, 0.8071, 0.8694], ["O", 0.0, 0.1859, 0.2644], ["O", 0.4966, 0.3936, 0.144], ["O", 0.0792, 0.5726, 0.21], ["O", 0.248, 0.5571, 0.7776], ["O", 0.3578, 0.533, 0.3192], ["O", 0.5237, 0.2076, 0.6332], ["O", 0.5951, 0.033, 0.4607], ["Al", 0.8205, 0.8287, 0.4527], ["Ca", 0.733, 0.3439, 0.4231], ["O", 0.3534, 0.9832, 0.9763], ["O", 0.5363, 0.8262, 0.3129], ["Ca", 0.829, 0.9682, 0.7107], ["O", 0.9035, 0.9073, 0.5443], ["Ca", 0.0351, 0.771, 0.5347], ["O", 0.6933, 0.2534, 0.2556], ["Ca", 0.3448, 0.7778, 0.9311], ["Ca", 0.9168, 0.2425, 0.63], ["Ca", 0.9606, 0.604, 0.0466], ["Al", 0.1951, 0.9026, 0.3817], ["O", 0.8862, 0.6925, 0.449], ["O", 0.35, 0.7524, 0.1234], ["O", 0.3949, 0.2599, 0.3642], ["O", 0.6141, 0.6191, 0.0928], ["Al", 0.3892, 0.2609, 0.6698], ["Ca", 0.078, 0.3916, 0.1408], ["O", 0.7417, 0.727, 0.7238], ["Ca", 0.5878, 0.8303, 0.6919], ["Ca", 0.3167, 0.3577, 0.2169], ["Ca", 0.1708, 0.5516, 0.3732]]}, "run_times": ["r²SCAN and HSE06 on the channel's crystal in our DFT code (4 atoms): 11 s on 16 vCPUs (Intel Xeon).", "melt and quench of the insulator on the channel with PET-MAD, 10 runs (303 atoms): 1,253 to 3,545 s each on 16 vCPUs (AMD EPYC).", "r²SCAN relaxation of the stack in our DFT code, 10 runs (393 atoms): 460 to 1,473 s each on 16 vCPUs (AMD EPYC, Intel Xeon).", "melt, quench and vibrations of the glass with PET-MAD, on its energy's gradient, 6 runs (105 atoms): 3,634 to 4,591 s each on 4 vCPUs (AMD EPYC).", "r²SCAN relaxation of the glass in our DFT code, 6 runs (105 atoms): 184 to 454 s each on 16 vCPUs (AMD EPYC, Intel Xeon).", "levels of the glass in our DFT code, once with HSE06 and twice with dielectric-dependent PBE0, 6 runs (105 atoms): 200 to 403 s each on 16 vCPUs (AMD EPYC, Intel Xeon)."]}